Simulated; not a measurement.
{"formula": "La3BiO7", "space_group": "Cmcm", "property": "Bader charges", "method": {"name": "r²SCAN, with Bader's analysis of the density", "program": "our DFT code", "known_error": "In our tests on over 100 crystals, our DFT code's and VASP's mean charges of an element differed by 0.01 e in the median, and by about 0.3 e at most, in perchlorates, where our DFT code's match a calculation with all the electrons."}, "notes": ["Sites are numbered by element in the order of the structure's list, and are given only where an element's atoms differ by 0.05 e or more.", "A Bader charge is not an oxidation state: in a salt it's usually smaller, and in an alloy it also counts how the atoms share the space.", "Our own script averages the atoms' charges, and gives any maximum of the density on a bond between two like atoms of a non-metal or metalloid to those atoms.", "The values leave out spin–orbit coupling.", "The remaining notes are on the crystal's structure and ground state.", "The gap in r²SCAN is typically 20 to 30% too narrow, by our tests."], "values": {"mean_charges_e": {"La": 2.17, "Bi": 2.6, "O": -1.3}, "charges_of_unlike_sites_e": {"O1": -1.24, "O2": -1.38, "O3": -1.27}, "mean_basin_volumes_Å3": {"La": 18.7, "Bi": 12.5, "O": 14.9}}, "structure": {"cell": {"a": 11.244, "b": 7.741, "c": 7.941}, "sites": [["La", "4a", 0, 0, 0], ["La", "8g", 0.229, 0.2903, 0.25], ["Bi", "4b", 0, 0.5, 0], ["O", "4c", 0, 0.4086, 0.25], ["O", "8g", 0.1312, 0.021, 0.25], ["O", "16h", 0.1284, 0.3075, 0.535]], "relaxed_in": "r²SCAN", "starting_structure": "a guess, made by putting other elements into another crystal's structure, and relaxing or resizing it with learned potentials"}, "ground_state": {"method": "r²SCAN", "program": "our DFT code", "energy_above_hull_meV_per_atom": 10, "magnetic_order": "none"}, "notes_on_the_results": {"notes": ["The remaining notes are on the crystal's structure and ground state.", "The crystal lies 10 meV per atom above another structure of this formula, one from Alexandria in space group Cmcm too but with its atoms arranged differently."]}, "run_times": {"this_property": ["Our DFT code, r²SCAN single point with Bader charges (22 atoms, 128 k-points): 12 s on 16 vCPUs (AMD EPYC)."]}}